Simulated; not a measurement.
{"step": "Rh(CH2CHCH2)3* + H* → Rh(CH2CHCH2)2* + CH3CHCH2*", "face": "RhAl(110)", "about": "Part of a network of reactions for the thermal atomic layer deposition of RhAl on itself. The slab was cut from the crystal at rev-vdW-DF2's lattice (a = 2.990 Å), and is 6.4 Å thick, with its lowest 50% of atoms held and Al and Rh outermost. In rev-vdW-DF2 it had the lowest surface energy of 8 endings of 5 low-index faces that aren't polar, each in its smallest cell, at chemical potentials midway between those of the film's equilibria with its two neighbouring solids. In rev-vdW-DF2's tests of this slab with Cl, CO and an adatom, a finer k-mesh than the energies' moved an energy of adsorption by up to 0.04 eV (2.3%), a wider cell (where the site was the same) by 0.009 eV (0.5%), and more held layers by 0.06 eV (3.7%), where the percentages are of those energies' mean size.", "method": "Plane-wave PAW DFT in our DFT code. rev-vdW-DF2 made the structures and vibrations, from starts that learned potentials proposed, and r²SCAN+rVV10, optB88-vdW and RPBE are single points on those structures. optB88-vdW is close kin to rev-vdW-DF2, so their agreement shows little, and RPBE has no dispersion, so it binds large fragments too weakly. A star marks what is adsorbed. Each fragment is alone in its cell on a clean face, where a film that grows is crowded and rough. Energies are electronic, with no zero-point energy unless they say so. The slab is Al56Rh56, with its lowest 56 atoms held, in a cell of 1.77 nm² by 27.5 Å, with a dipole correction. Its k-mesh is 2×2 shifted for structures and 2×2 shifted for energies, which are extrapolated from a Gaussian smearing of 0.2 eV. Each energy had a search for lower electronic states. rev-vdW-DF2's also tested for a magnet, and the other methods have spin only where it found one. Wavenumbers are with the slab held still, so by the reduced mass the stretch of a bond to one of its atoms is too low, by up to about half where that atom is much the lighter. Reactants and products are each at their lowest found, and apart, from runs that aren't among those timed here. For a metal complex that any cycle doses, a whole silane, H2, O2, O3 and N2O, that is only among the forms in which it lands from the gas. Atoms count as bonded within 1.22 times the sum of their covalent radii plus 0.1 Å, and hollows of different stacking aren't told apart.", "search": "The learned potential PET-MAD began 64 scans, and refined the lowest. Another learned potential climbed from 32 copies of the lowest tops. DFT tried 2 of the lowest paths, and a lower one may exist. Moves between sites and conformers are taken to be faster than the step. One calculator jumped between all these structures, which is the likely cause of any warning on its trajectory's energy.", "known_errors": ["Against 15 barriers of small molecules on Ru, Rh, Ir and NiAl, derived from measurements (three are those of functionals that match molecular beams, one of them RPBE), the mean absolute error was 0.41 eV (46% of the mean size) in rev-vdW-DF2, 0.50 (55%) in r²SCAN+rVV10, 0.35 (39%) in optB88-vdW and 0.16 (18%) in RPBE. On average rev-vdW-DF2 put the 7 from the gas 0.56 eV (77%) too low, the 5 splittings on the surface 0.29 eV (31%) too low and the 3 recombinations 0.28 eV (22%) too high. In rev-vdW-DF2, 29 differences between them of over 0.2 eV (0.87 on average) were 58% off, and 86% had the right sign. So rev-vdW-DF2 missed our pass mark (0.2 eV and 25%, with differences under 50% off and 85% right in sign). RPBE met it. Trends between faces are barely tested. No measured case had a halogen, a precursor or a large ligand, or was on Mo or a silicide.", "In all 26 whole reactions that were checked against tabulated enthalpies (of metal halides, carbonyls and RuO₄), all four methods put the way from the gaseous precursor to the film too far uphill, by a mean 1.6 to 1.9 eV a molecule (47% to 57% of the mean size). Their spread doesn't show this error, and how it's shared among the steps is unknown.", "A random 162 steps were searched again on PET-MAD alone, about three times as hard and from another seed. In rev-vdW-DF2 its top was over 0.1 eV lower (about 14% of a typical barrier) in 24, and that much higher in 11. Only 10 of the lower ones were converged saddles that lead to the products, and those were at most 0.5 eV lower.", "As a test of the program alone, VASP made r²SCAN+rVV10 single points on the same structures for 1099 steps of smaller fragments without spin. Its barriers differed from our DFT code's by a mean 0.004 eV (0.6% of their mean size), and by at most 0.03."], "outcome": "The top is a saddle that was converged on DFT's forces, with a negative curvature along its mode. DFT relaxations from its two sides gave the structures before and after it. Those could stop at 0.05 eV/Å, so either may be a shelf and no true minimum. It's the highest point of a path of several stages, not all of which DFT followed.", "top_above_the_reactants_eV": {"rev-vdW-DF2": 0.84, "r²SCAN+rVV10": 1.03, "optB88-vdW": 0.74, "RPBE": 0.44, "range": "0.59 eV, 77% of their mean size (0.29 eV without RPBE)"}, "reaction_energy_eV": {"rev-vdW-DF2": -2.32, "r²SCAN+rVV10": -2.47, "optB88-vdW": -2.22, "RPBE": -1.59, "range": "0.88 eV, 41% of their mean size (0.25 eV without RPBE)", "signs": "agree"}, "rates": {"about": "By transition-state theory, at kT/h over the highest in free energy of the top and the two sides, with no tunnelling, diffusion or count of equivalent paths. Where two fragments meet, a constant is per site, and is to be multiplied by both coverages. The adsorbate's atoms vibrate harmonically on a rigid slab, with imaginary modes and those under 50 cm⁻¹ raised to that, which understates the entropy of what is loosely bound.", "°C": [200, 300, 400], "forward": {"rev-vdW-DF2_zero_point_change_to_the_top_eV": 0.0, "rev-vdW-DF2_prefactor_over_the_top_at_300_°C_per_s": "2.6e+13", "log10_rate_constant_per_s": {"rev-vdW-DF2": [4.4, 6.0, 7.2], "r²SCAN+rVV10": [2.4, 4.3, 5.7], "optB88-vdW": [5.5, 6.9, 7.9], "RPBE": [8.7, 9.6, 10.2], "range": [6.3, 5.3, 4.5], "range_without_RPBE": [3.1, 2.6, 2.2]}}, "backward": {"rev-vdW-DF2_zero_point_change_to_the_top_eV": -0.09, "rev-vdW-DF2_prefactor_over_the_top_at_300_°C_per_s": "6.0e+13", "log10_rate_constant_per_s": {"rev-vdW-DF2": [-19.0, -13.2, -9.1], "r²SCAN+rVV10": [-22.7, -16.2, -11.7], "optB88-vdW": [-16.8, -11.4, -7.6], "RPBE": [-6.9, -3.2, -0.6], "range": [15.8, 13.0, 11.1], "range_without_RPBE": [5.9, 4.8, 4.1]}}}, "in_rev-vdW-DF2": {"apart": {"Rh(CH2CHCH2)3*": "C to 1 Rh (×2)", "H*": "H to 1 Al and 2 Rh", "Rh(CH2CHCH2)2*": "Rh to 2 Al and 2 Rh; C to 1 Rh (×4)", "CH3CHCH2*": "C to 1 Rh (×2)"}, "along_the_path": {"before": {"eV_against_the_top_on_the_structures_mesh": -0.67, "parting_Rh1–C21_Å": 2.14, "forming_C23–H26_Å": 3.87, "bonded": "H to 1 Al and 2 Rh"}, "top": {"eV_against_the_top_on_the_structures_mesh": 0.0, "parting_Rh1–C21_Å": 2.17, "forming_C23–H26_Å": 1.59, "bonded": "H to 1 Rh"}, "after": {"eV_against_the_top_on_the_structures_mesh": -0.36, "parting_Rh1–C21_Å": 2.23, "forming_C23–H26_Å": 1.14, "bonded": "no bond to the slab"}}, "at_the_top": {"bonds_to_the_slab_Å": {"H26–Rh(s)": [1.72]}, "own_bonds_Å": {"Rh1–C2": 2.17, "Rh1–C5": 2.13, "C2–C5": 1.43, "Rh1–C7": 2.21, "C5–C7": 1.41, "Rh1–C10": 2.21, "Rh1–C13": 2.16, "C10–C13": 1.41, "Rh1–C15": 2.24, "C13–C15": 1.41, "Rh1–C18": 2.21, "Rh1–C21": 2.17, "C18–C21": 1.42, "C21–C23": 1.42}, "bader_charge_e": 0.16, "bader_charges_e": {"Rh1": 0.52, "C2": -0.09, "C5": -0.05, "C7": -0.1, "C10": -0.11, "C13": -0.04, "C15": -0.12, "C18": -0.14, "C21": -0.06, "C23": -0.11}, "work_function_eV": {"clean": 5.02, "with_it": 4.1}, "d_band_centre_of_the_bonded_atoms_when_clean_eV": -1.62, "largest_move_of_a_slab_atom_Å": 0.06, "wavenumbers_cm-1": "595i 20 28 38 45 62 67 80 128 164 181 185 200 292 317 325 336 364 365 384 392 400 475 520 554 579 727 729 748 757 758 796 851 873 879 896 904 910 912 914 928 962 966 971 1003 1006 1016 1155 1183 1188 1201 1212 1216 1245 1374 1381 1384 1432 1456 1460 1482 1488 1492 2946 3024 3029 3030 3031 3044 3055 3063 3064 3077 3112 3114 3116 3129 3166", "structure_Å": "Rh1 0.00 0.00 4.94; C2 -1.78 -0.29 6.13; H3 -2.63 -0.79 5.66; H4 -1.46 -0.73 7.08; C5 -1.56 1.09 5.89; H6 -2.20 1.64 5.18; C7 -0.36 1.67 6.34; H8 0.08 1.35 7.29; H9 -0.08 2.68 6.01; C10 1.42 -0.89 6.38; H11 1.22 -0.81 7.45; H12 2.39 -0.50 6.05; C13 0.78 -1.90 5.62; H14 0.01 -2.53 6.09; C15 0.92 -1.91 4.22; H16 0.31 -2.59 3.62; H17 1.87 -1.63 3.77; C18 -0.97 0.25 2.96; H19 -2.05 0.41 2.99; H20 -0.64 -0.60 2.36; C21 -0.10 1.34 3.23; H22 -0.53 2.32 3.46; C23 1.31 1.26 3.09; H24 1.93 2.05 3.52; H25 1.80 0.31 2.90; H26 1.52 1.67 1.57; Rh(s) 1.75 1.46 -0.12"}}, "notes": ["Rh(CH2CHCH2)3* is taken as it lands from the gas, with no full bond from its Rh to the slab. A form with one may be much lower, and may be the one in which it lands on another face.", "Whatever has over nine atoms other than H is in a wider cell than the rest. Each energy is taken against its own cell's clean slab."], "run_times": ["a search for a fragment's poses with the learned potential PET-MAD (137 atoms): 1,357 s on 16 vCPUs (Intel Xeon).", "a search for a step's saddles with the learned potential PET-MAD (138 atoms): 5,003 s on 16 vCPUs (AMD EPYC).", "rev-vdW-DF2 search for a saddle and its ends in our DFT code, with the learned potential PET-MAD choosing the steps (138 atoms): 9,899 s on 16 vCPUs (Intel Xeon).", "rev-vdW-DF2 relaxation of a slab in our DFT code (112 atoms): 67 s on 16 vCPUs (AMD EPYC).", "rev-vdW-DF2 single point on a slab in our DFT code, with a search for lower electronic states, 3 runs (112 to 138 atoms): 45 to 538 s each on 16 vCPUs (AMD EPYC, Intel Xeon).", "r²SCAN+rVV10 single point on a slab in our DFT code, with a search for lower electronic states, 2 runs (112 to 138 atoms): 139 to 500 s each on 16 vCPUs (AMD EPYC, Intel Xeon).", "optB88-vdW single point on a slab in our DFT code, with a search for lower electronic states, 2 runs (112 to 138 atoms): 38 to 67 s each on 16 vCPUs (AMD EPYC).", "RPBE single point on a slab in our DFT code, with a search for lower electronic states, 2 runs (112 to 138 atoms): 48 s each on 16 vCPUs (AMD EPYC).", "searches for saddles and their ends with a learned potential, and not DFT (138 atoms): 25 s on one shared H100.", "rev-vdW-DF2 force constants of an adsorbate by finite differences in our DFT code, 5 runs (138 atoms): 949 to 3,181 s each on 16 vCPUs (AMD EPYC, Intel Xeon)."]}